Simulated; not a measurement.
{"material": "amorphous La₅₃Ti₄₇ oxide", "nominal_atomic_percent": {"La": 19.38, "O": 63.44, "Ti": 17.18}, "how_its_cells_were_made": "The learned potential PET-MAD-S 1.6 cooled 6 melts of about 101 atoms (starting temperature 3600 to 4000 K) at 79 to 250 K/ps, with its pressure corrected to DFT's, to 45% of their starting temperature, and then to 300 K in a few ps. VASP, in r²SCAN+rVV10 without spin, then relaxed each glass's atoms and volume at 0 K. Springs kept the hot anions from pairing. So fast a quench leaves more disorder than a real glass has, and the composition may really crystallise or unmix.", "cell": "Number 5 of 6. One cell's values scatter about the glass's.", "atoms_in_the_cell": {"La": 18, "O": 61, "Ti": 17}, "structure": {"method": "A learned potential's quench, last relaxed in r²SCAN+rVV10 by our DFT code.", "cubic_cell_side_angstrom": 11.119, "positions_angstrom": {"La": [[1.16, 10.24, 4.8], [5.63, 2.57, 10.01], [10.07, 7.51, 5.68], [6.19, 8.51, 7.68], [8.14, 10.61, 5.03], [9.65, 7.59, 9.68], [2.0, 7.84, 8.08], [9.4, 3.86, 4.23], [0.34, 0.9, 9.14], [6.06, 9.95, 0.24], [4.22, 4.91, 6.69], [1.97, 2.67, 4.61], [5.73, 2.32, 3.98], [4.24, 0.66, 7.03], [8.86, 1.49, 1.08], [11.07, 4.57, 7.6], [3.91, 5.06, 1.89], [1.5, 7.58, 0.87]], "O": [[10.69, 2.06, 11.01], [4.36, 7.07, 8.34], [1.97, 0.75, 0.23], [9.73, 4.01, 1.46], [2.42, 6.56, 2.83], [10.08, 5.06, 9.81], [1.23, 9.64, 2.32], [7.67, 8.55, 1.33], [8.26, 10.88, 2.62], [11.01, 6.88, 7.69], [2.18, 5.37, 8.28], [9.35, 8.47, 3.46], [5.71, 7.55, 10.92], [10.21, 9.92, 5.67], [8.37, 7.37, 7.44], [10.04, 10.09, 9.17], [4.33, 6.94, 5.16], [2.75, 0.53, 2.68], [2.33, 5.19, 5.29], [7.6, 9.09, 9.54], [6.45, 5.79, 6.12], [4.14, 2.76, 5.71], [8.33, 3.84, 7.77], [3.42, 9.51, 0.5], [5.37, 7.06, 2.59], [7.43, 10.6, 7.31], [10.31, 10.62, 0.93], [9.25, 1.31, 8.18], [2.07, 0.83, 5.98], [4.39, 4.41, 9.13], [4.82, 10.1, 9.27], [1.39, 7.94, 5.58], [1.27, 4.93, 0.36], [10.25, 7.84, 1.14], [7.73, 3.2, 10.88], [3.45, 3.3, 0.14], [2.03, 10.25, 8.83], [5.59, 0.12, 4.93], [6.7, 5.87, 8.88], [7.55, 0.48, 10.44], [6.19, 2.03, 7.84], [4.87, 1.04, 0.7], [3.67, 2.87, 2.72], [7.92, 2.06, 5.39], [10.51, 5.97, 3.5], [8.34, 6.15, 0.82], [3.22, 9.04, 3.94], [1.07, 3.35, 9.42], [9.21, 5.34, 5.99], [7.74, 6.15, 3.33], [6.02, 5.09, 0.76], [11.11, 3.26, 5.57], [0.18, 1.18, 3.02], [5.18, 10.01, 2.64], [3.39, 6.09, 10.8], [7.5, 3.12, 2.53], [4.29, 9.5, 6.39], [0.82, 7.89, 9.97], [6.56, 8.56, 5.01], [3.58, 1.32, 9.22], [5.4, 4.74, 3.94]], "Ti": [[5.0, 9.47, 4.7], [8.35, 10.7, 8.96], [7.79, 5.62, 7.3], [9.38, 6.78, 2.45], [3.35, 1.8, 1.19], [2.59, 6.88, 4.6], [3.43, 9.96, 2.32], [6.06, 6.37, 4.24], [9.17, 9.44, 1.91], [0.78, 0.18, 1.66], [6.62, 6.92, 1.23], [5.05, 6.16, 9.73], [7.92, 2.18, 7.27], [7.8, 4.32, 1.1], [2.51, 4.54, 9.91], [10.89, 3.98, 10.98], [3.28, 10.78, 9.98]]}}, "density": {"method": "The volume that VASP's r²SCAN+rVV10 gave after the learned potential's quench.", "known_error": "It was 4% from the measured density (root mean square) in 45 oxide glasses and dense films.", "g_per_cm3": 5.18}, "thermal_conductivity": {"method": "Calculated by the harmonic theory of Allen and Feldman, in r²SCAN+rVV10 without spin, by our plane-wave PAW DFT code. That relaxed the cell's atoms again at its volume, to 0.003 eV/Å, and found its force constants by perturbation theory, at 500 eV and Γ. They were interpolated to 4×4×4 wavevectors, with the long-ranged forces of the Born charges. A mode's diffusivity sums its couplings to the others by the heat flux, and we gave that sum's delta function a Gaussian's standard deviation of 1.1 meV, which is four spacings of the lower half of the modes. The modes have Bose–Einstein statistics, and the structure is frozen at every temperature. Anharmonicity, the long free paths of sound waves, any electrons' heat and a film's interfaces are left out.", "known_error": "It usually reads low, and it failed its check on films. For about 55 bulk oxide glasses at room temperature, it gave a median 0.8 of the measured value, and 0.65 to 1.1 for eight in ten. About a quarter of those were measured as diffusivities, which we multiplied by our own heat capacities. For 19 oxide and nitride films the median was 0.8 too, but that range was 0.5 to 1.6, and it predicted the changes between one laboratory's films no better than assuming none. In–Zn and In–Ga–Zn oxides read 0.45 to 0.75, and no oxide of Hf or Zr could be checked. Other temperatures are nearly unchecked, and the cold values can be much lower still, as Si₃N₄'s was at 100 K.", "at_300_k_w_per_m_k": 0.758, "along_x_y_and_z_at_300_k_w_per_m_k": [0.796, 0.781, 0.698], "by_temperature_w_per_m_k": {"100 K": 0.385, "150 K": 0.526, "200 K": 0.63, "250 K": 0.705, "300 K": 0.758, "400 K": 0.824, "500 K": 0.861, "600 K": 0.884}}, "dielectric_response": {"method": "Perturbation theory in r²SCAN+rVV10 by our DFT code, on a shifted 2×2×2 mesh, with the ions' part from the harmonic modes at Γ. One soft mode can dominate that part in a cell.", "known_error": "These weren't themselves checked against measurements. In 356 oxide cells both constants were a median 2% above those of a method in VASP, whose static constant erred by about 25% against measured oxides. That one was 1.6 to 1.8 times too high for five of nine films with much La or Zr, and only 0.4 to 0.6 of the four highest measured constants, those of Nb₂O₅, SrTa₂O₆, LaLuO₃ and a bismuth borate.", "electronic_dielectric_constant": 4.44, "static_dielectric_constant": 23.2, "mean_born_charges_e": {"La": 4.25, "O": -2.49, "Ti": 4.43}}, "notes_on_the_results": {"remarks": ["1 of the 6 melts showed Bragg peaks at first, and ended amorphous only when cooled again, faster."]}, "run_times": ["r²SCAN+rVV10 relaxation, perturbation theory with a field and Allen–Feldman sums in our DFT code (96 atoms): 614 s on 16 vCPUs (AMD EPYC)."]}